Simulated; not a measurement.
{"formula": "USnS4", "space_group": "C2/m", "property": "Mössbauer parameters", "of": {"nucleus": "119Sn"}, "method": {"name": "r²SCAN+rVV10", "program": "dft", "known_error": "In our tests its isomer shifts missed 27 measured ones by 0.12 mm/s on average, and its splittings were typically a quarter off, and too large for tin(II)."}, "notes": ["The parameters are for atoms at rest. Velocities are for the γ ray of 23.87 keV. The splitting has the sign of eQVzz, for the excited level's tabulated quadrupole moment Q of −132 mb (Stone, IAEA, INDC(NDS)-0833, 2021).", "The isomer shift is against CaSnO₃ or SnO₂, from the density at the nucleus by a straight line that is fitted to the measured shifts of 27 sites. How well it ranks similar crystals hasn't been tested.", "Spin–orbit coupling is left out, which can move the gradients at and beside U and Sn. In our tests it moved some heavy elements' by next to nothing, and Bi's in Bi₂Se₃ by over half.", "Where the asymmetry is near 1, the signs and Vzz's axis say little.", "The remaining notes are on the crystal's structure and ground state.", "With spin–orbit coupling a gap in r²SCAN+rVV10 is usually too narrow, so it needn't be nearer the real one than the gap without."], "caution": "The crystal's structure or ground state is in some doubt; see the notes after the results.", "structure": {"cell": {"a": 13.226, "b": 3.996, "c": 6.954, "beta": 121.94}, "sites": [["U", "2a", 0, 0, 0], ["Sn", "2d", 0, 0.5, 0.5], ["S", "4i", 0.1209, 0, 0.8243], ["S", "4i", 0.3781, 0, 0.7325]], "relaxed_in": "r²SCAN+rVV10", "starting_structure": "a calculated one from the Alexandria database"}, "values": {"sites": {"Sn": {"isomer_shift_mm_per_s": 3.54, "quadrupole_splitting_mm_per_s": 0.15, "Vzz_1e21_V_per_m2": -1.62, "asymmetry": 0.95, "Vzz_axis": "along b"}}}, "ground_state": {"method": "r²SCAN+rVV10", "program": "dft", "energy_above_hull_meV_per_atom": 216, "magnetic_order": "none"}, "notes_on_the_results": {"notes": ["By Löwdin's projections, Sn's valence shell holds 1.81 s and 1.62 p electrons, of which the p orbital along the axis of Vzz holds 0.55 electrons, and the two across it 0.54 each on average. These counts move charge from anions to cations, so they compare only between sites with like neighbours, and to about 0.03 electron. In our tests an imbalance of under 0.2 electron followed the gradient poorly. In a few test crystals an s electron was worth about +3.6 mm/s of shift, and a p electron −0.4.", "The remaining notes are on the crystal's structure and ground state.", "In r²SCAN+rVV10, a gap as narrow as this crystal's is often half the real one, or less.", "Spin–orbit coupling takes the ground state's density of states at the Fermi level from 0.00 to 0.36 per eV per atom."]}, "run_times": {"this_property": ["r²SCAN+rVV10 single point with electric field gradients (6 atoms, 288 k-points): 52 s on 4 vCPUs (Intel Xeon).", "r²SCAN+rVV10 single point (6 atoms, 288 k-points): 58 s on 4 vCPUs (Intel Xeon).", "Together these used 7.3 vCPU-minutes."]}}